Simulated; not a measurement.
{"formula": "BaRuF6", "space_group": "R-3m", "property": "refractive index and optical absorption", "method": {"name": "r²SCAN by independent particles, moved to HSE06's gap, without excitons, local fields, phonons or spin–orbit coupling", "program": "dft", "known_error": "We have no test on magnets, and in our tests on 54 other crystals with direct gaps over 1.2 eV, it missed the refractive index measured below the gap by 3% on average."}, "notes": ["The onsets share the error of HSE06's gap. In our one test on a magnet of a 4d or 5d metal HSE06's gap was about 2 eV wider than the measured one, and in 44 magnetic insulators of 3d metals it missed by 0.7 eV on average.", "The remaining notes are on the crystal's structure and ground state.", "r²SCAN can choose the wrong magnetic order, or give one to a crystal that really has none."], "caution": "Some of these results are doubtful; see the notes after them.", "values": {"refractive_index_at_long_wavelengths": 1.65, "electronic_permittivity": 2.73, "refractive_index_at_589_nm": 1.68, "refractive_index_at_589_nm_by_polarisation": {"across c": 1.67, "along c": 1.7}, "birefringence_at_long_wavelengths": 0.037, "birefringence_at_589_nm": 0.043, "abbe_number": null, "onset_of_direct_absorption_at_1_per_μm_eV": 2.56, "onset_above_band_gap_eV": 0.08, "onset_of_direct_absorption_at_10_per_μm_eV": 6.0, "direct_absorption_at_589_nm_per_μm": 0, "efficiency_of_an_ideal_solar_cell_0.5_μm_thick_by_direct_absorption_percent": 2.6}, "structure": {"cell": {"a": 7.496, "c": 7.205}, "sites": [["Ba", "3a", 0, 0, 0], ["Ru", "3b", 0, 0, 0.5], ["F", "18h", 0.1183, 0.8817, 0.6607]], "relaxed_in": "r²SCAN", "starting_structure": "a calculated one, made by putting other elements into a structure from the Materials Project or the Crystallography Open Database and relaxing it with the learned potential PET-OMat"}, "ground_state": {"method": "r²SCAN", "program": "dft", "energy_above_hull_meV_per_atom": 0, "magnetic_order": "antiferromagnetic"}, "notes_on_the_results": {"notes": ["Every transition is moved up by 1.82 eV, which makes the least direct gap 2.55 eV, as in HSE06. The band gap in HSE06 is 2.49 eV, and without phonons nothing is absorbed between the two.", "The transition across r²SCAN's least direct gap is forbidden or nearly so: its Kane energy 2|p|²/m is under 0.01 eV. No transition at that point up to 3.0 eV higher has a mean Kane energy of 1 eV.", "The polarisations' onsets lie close together: their spread, from where one reaches 1 per μm to where all do, is 0.03 eV.", "Up to 10 eV, the mean ε₂, smoothed, has peaks of 0.25 at 4.1 eV, 2.2 at 6.8 eV and 4.1 at 9.9 eV.", "The mean index rises by 0.1254 from 656 to 486 nm, for an Abbe number of 5.4, which doesn't count, since the crystal absorbs at or near those wavelengths.", "Sunlight (AM1.5G) offers 6.4 mA/cm² above the band gap of 2.49 eV, of which a film 500 nm thick on a mirror, with no reflection at its front, absorbs 1.3 by direct transitions. With only the radiative loss of a perfect absorber with that gap, a film's efficiency would be 2.6%. That is as uncertain as the absorption near the edge.", "The shift exceeds the gap that it corrects, so the strength of the absorption near the edge is uncertain. Where that absorption is strong, the index is uncertain too, even at long wavelengths. In a magnet one shift for all transitions is crude, and those within an ion's own shell, which colour many such crystals, are missing. Its magnetic order, with its orbitals, has less symmetry than the given structure, and so adds to any difference between polarisations. Domains, or warmth, would average that part out.", "The order of its spins splits polarisations that the given structure makes alike, so the spread of the onsets is unsure, and the birefringence may owe something to that order.", "The remaining notes are on the crystal's structure and ground state.", "In its magnetic order, a distortion strains the crystal by up to 1.6% and shifts atoms by up to 0.01 Å, which is averaged out in the structure that is given.", "Without a U, the gap in r²SCAN of a compound with moments on an open d shell can be several times too narrow.", "The ground state leaves out spin–orbit coupling, which is strong on Ru, and can change or remove the moments, and with them the order and any gap."]}, "run_times": {"this_property": ["HSE06 single point with band energies (16 atoms, 45 k-points, bands at 8 k-points, spin-polarised): 66 s on 16 vCPUs (AMD EPYC).", "r²SCAN single point with independent-particle optics, 2 runs (16 atoms, 216 k-points, spin-polarised): 47 s (1 k-point for the optics, 42 empty bands) and 22 min (70 empty bands) on 16 vCPUs (AMD EPYC).", "Together these used 6.3 vCPU-hours."]}}